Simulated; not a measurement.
{"formula": "Ag3BiO3", "space_group": "I4_1", "property": "point defect", "of": {"defect": "O vacancy", "site": ["O", "8b", 0.0376, 0.9075, 0.6637]}, "method": {"name": "DD-RSH-CAM supercell at one k-point, with the atoms held where r²SCAN left them after a search in PBEsol, and corrected for its size", "program": "VASP 6.6.1, with our DFT code for the band gap and the permittivities, and pydefect 0.10.1 for the correction", "known_error": "Seven anion vacancies' levels were 0.2 eV from measured ones on average."}, "notes": ["VASP then ran DD-RSH-CAM on seven of the defect's structures and on the perfect cell, with the atoms held. Those are the states that were stable in r²SCAN or might become so, and the hybrid hasn't tested any other charge. The valence-band top is the perfect cell's highest level, moved by r²SCAN's step from its k-point to the true top, and the gap of 3.0 eV is DD-RSH-CAM's by our DFT code. These values leave out spin–orbit coupling, which narrows the ground state's gap by 0.08 eV. DD-RSH-CAM's share of exact exchange falls from 100% at short range to 14% at long range, which is the inverse of the crystal's electronic permittivity, and is half way between at 0.4 Å.", "Only the nearest neighbours are listed, so longer bonds may be left out.", "The remaining notes are on the crystal's structure and ground state.", "r²SCAN puts Cu's and Ag's filled d levels too high, so such a compound's gap is typically 0.8 to 1.5 eV too narrow, and can close."], "caution": "Some of these results are doubtful; see the notes after them.", "values": {"host_band_gap_eV": 2.97, "stable_charges": null, "transition_levels": [{"charges": "+2/+1", "above_valence_band_eV": 1.22, "below_conduction_band_eV": 1.76}, {"charges": "+1/0", "above_valence_band_eV": 1.25, "below_conduction_band_eV": 1.72}]}, "structure": {"cell": {"a": 14.276, "c": 8.783}, "sites": [["Ag", "8b", 0.0001, 0.2295, 0], ["Ag", "8b", 0.0263, 0.5886, 0.1168], ["Ag", "8b", 0.054, 0.4095, 0.7849], ["Ag", "8b", 0.0595, 0.9169, 0.2253], ["Ag", "8b", 0.1449, 0.1965, 0.7666], ["Ag", "8b", 0.1492, 0.7158, 0.2464], ["Bi", "8b", 0.0986, 0.7783, 0.6299], ["Bi", "8b", 0.0994, 0.2716, 0.3777], ["O", "8b", 0.0376, 0.9075, 0.6637], ["O", "8b", 0.0354, 0.3994, 0.3377], ["O", "8b", 0.0443, 0.2822, 0.6525], ["O", "8b", 0.0429, 0.7945, 0.3617], ["O", "8b", 0.1254, 0.245, 0.1317], ["O", "8b", 0.1277, 0.7558, 0.8762]], "relaxed_in": "r²SCAN", "starting_structure": "a measured one from the Crystallography Open Database"}, "ground_state": {"method": "r²SCAN", "program": "our DFT code", "energy_above_hull_meV_per_atom": 3, "magnetic_order": "none"}, "notes_on_the_results": {"notes": ["Charges from +2 to −4 were calculated, in a supercell of 112 atoms whose images lie 11.0 Å apart. There, at one mean-value k-point, away from Γ, VASP relaxed 20 defect structures with PBEsol, and then, with r²SCAN, the best at each charge that the defect held. A relaxation stops, often at its first step in the second functional, once it is predicted to gain under 4 meV more in the first or 8 meV in the second, and that gain is counted. One that runs out of steps may have up to 50 meV left. The size correction (after Kumagai and Oba) uses a static permittivity of 15.0 to 17.0 by axis. Of three sites it is on the one that is lowest at a charge of +2, by 0.38 and 0.42 eV in PBEsol. Its other charges were started only there, and on another site its levels may differ. Of the six sites that O has, only three were calculated.", "The study in r²SCAN has these doubts. A charge more negative than −2 would be unusual for this defect, and isn't counted. Whether a charge more negative than −2 is stable isn't known, since that turns on an energy that this method can't give. The hybrid ran only on its structures, so a level beside a charge of −4 isn't settled here either.", "As the Fermi level rises through the gap, the defect's charge seems to go from +2 to +1, then 0, then −4. (+2/+1) lies 1.22 eV above the valence-band top and 1.76 eV below the conduction-band bottom. (+1/0) lies 1.25 eV above the valence-band top and 1.72 eV below the conduction-band bottom. (0/−4) isn't settled, and came out 2.36 eV above the valence-band top and 0.62 eV below the conduction-band bottom. It takes more than one electron at once (negative U), and there the charge −1 lies 0.51 eV higher, −2 lies 0.13 eV higher and −3 lies 0.24 eV higher.", "Counting from the valence-band top, the study from r²SCAN's energies, in HSE06's gap of 2.6 eV, has (+2/+1) at 1.02 eV; (+1/0) at 1.07 eV; (0/−2) at 2.10 eV; (−2/−4) at 2.12 eV. That puts (+2/+1) 1.60 eV, (+1/0) 1.55 eV, (0/−2) 0.52 eV and (−2/−4) 0.50 eV below HSE06's conduction-band bottom. Not all of that study's levels are settled.", "At a charge of +2, its nearest Bi (at first 2.06 Å away) moves about 0.95 Å inwards, and its 3 nearest Ag (at first 2.15 to 2.50 Å away) move by 0.1 to 0.5 Å outwards. At a charge of +1, with one unpaired electron and 38% of the atoms' spin on one Bi, its nearest Bi (at first 2.06 Å away) moves about 0.4 Å inwards, and its 3 nearest Ag (at first 2.15 to 2.50 Å away) move by up to 0.4 Å outwards and 0.2 Å inwards. At a charge of 0, its nearest Bi (at first 2.06 Å away) moves about 0.25 Å inwards, and its 3 nearest Ag (at first 2.15 to 2.50 Å away) move by up to 0.3 Å outwards and 0.4 Å inwards. At a charge of −4, one O atom nearby moves 1.2 Å away from the site, and then has 2 Ag at 2.07 to 2.28 Å and 2 Bi at 2.29 to 2.36 Å, while one other O atom moves 0.9 Å away from the site.", "At a charge of +2, DD-RSH-CAM leaves a force of 1.8 eV/Å, net of any in the perfect cell, on an atom, so that state might gain up to some tenths of an eV by relaxing.", "At a charge of −4 the defect has more electrons than its kind usually holds. The extra electrons may be trapped on the host's atoms beside it, and no run shows whether they would be lower if trapped far away.", "The charge +1 is stable by only 0.02 eV, which is within this method's error, so it may not be stable at all. In our tests on nine oxides of Zn, Cd or main-group metals, DD-RSH-CAM's gap was always wider than the measured one, by 0.7 eV on average. So this gap may be too wide, and levels may lie nearer one edge or both than is given."]}, "run_times": {"this_property": ["Our DFT code, r²SCAN DFPT permittivity and Born charges with their ground state (56 atoms, 3×3×3 k-mesh, further k-points of its own for the field's response): 3.0 min on 16 vCPUs (Intel Xeon).", "Our DFT code, RPA@r²SCAN dielectric matrix at one q-point with its ground state (56 atoms, 1 k-point, 3,733 empty bands, 100 eV screening cutoff): 5.4 min on 16 vCPUs (Intel Xeon).", "Our DFT code, DD-RSH-CAM single point (56 atoms, 2×2×2 k-mesh): 5.8 min on 32 vCPUs (Intel Xeon).", "Our DFT code, DD-RSH-CAM's screened stand-in single point with band energies (56 atoms, 2×2×2 k-mesh, bands at 2 k-points): 7.8 min on 32 vCPUs (Intel Xeon).", "Our DFT code, HSE06 single point with band energies (56 atoms, 2×2×2 k-mesh, bands at 2 k-points): 8.8 min on 32 vCPUs (Intel Xeon).", "Our DFT code, r²SCAN single point with band energies (56 atoms, 24 k-points, bands at 4 k-points): 39 s on 16 vCPUs (Intel Xeon).", "Our DFT code, r²SCAN DFPT Γ-point phonons, permittivity and Born charges with their ground state (56 atoms, 3×3×3 k-mesh, further k-points of its own for the field's response): 21 min on 16 vCPUs (Intel Xeon).", "pydefect, finite-size charge corrections, 29 runs: 2 to 4 s each on 4 vCPUs (AMD EPYC), summing to 87 s.", "Its runs, timed or not, include those on the perfect crystal, and the semilocal search for the defect's structures."]}}